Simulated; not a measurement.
{"formula": "K2SnAsH", "space_group": "P2_1/m", "property": "Bader charges", "method": {"name": "r²SCAN+rVV10, with Bader's analysis of the density", "program": "our DFT code", "known_error": "In our tests on over 100 crystals, our DFT code's and VASP's mean charges of an element differed by 0.01 e in the median, and by about 0.3 e at most, in perchlorates, where our DFT code's match a calculation with all the electrons."}, "notes": ["A Bader charge is not an oxidation state: in a salt it's usually smaller, and in an alloy it also counts how the atoms share the space.", "Our own script averages the atoms' charges, and gives any maximum of the density on a bond between two like atoms of a non-metal or metalloid to those atoms.", "The values leave out spin–orbit coupling."], "caution": "The crystal's structure or ground state is in some doubt; see the notes after the results.", "values": {"mean_charges_e": {"K": 0.77, "Sn": 0.22, "As": -1.22, "H": -0.54}, "mean_basin_volumes_Å3": {"K": 23.4, "Sn": 37.1, "As": 43.9, "H": 13.0}}, "structure": {"cell": {"a": 6.665, "b": 4.111, "c": 10.526, "beta": 102.64}, "sites": [["K", "2e", 0.202, 0.25, 0.3999], ["K", "2e", 0.7175, 0.25, 0.9407], ["Sn", "2e", 0.681, 0.25, 0.3088], ["As", "2e", 0.1602, 0.25, 0.8022], ["H", "2e", 0.4174, 0.25, 0.2066]], "relaxed_in": "r²SCAN+rVV10", "starting_structure": "a calculated one from the Alexandria database"}, "ground_state": {"method": "r²SCAN+rVV10", "program": "our DFT code", "energy_above_hull_meV_per_atom": 0, "magnetic_order": "none"}, "notes_on_the_results": {"notes": ["The remaining notes are on the crystal's structure and ground state.", "At its size, the gap in r²SCAN+rVV10 is typically 20 to 40% too narrow, by our tests, and can be under half the real one."]}, "run_times": {"this_property": ["Our DFT code, r²SCAN+rVV10 single point with Bader charges (10 atoms, 144 k-points): 8 s on 16 vCPUs (AMD EPYC)."]}}